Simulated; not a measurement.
{"material": "amorphous SiO₂/largely crystalline HfO₂ with an oxide layer of 50% P and 50% U", "family": "dipole layers between amorphous silica and largely crystalline hafnia", "design": {"dopant": "U", "codopant": "P", "share": 50}, "added_cations_1e14_per_cm2": {"P": 3.63, "U": 3.63}, "method": "Learned potentials made this structure. NEP89 quenched the two films, and PET-MAD relaxed them, and then, with every mass set to 25 u, melted the middle of the stack at 5000 K, held it at 3200 K for 4.5 ps, cooled it to 1400 K in 9 ps and then to 100 K, and relaxed it. r²SCAN at 500 eV (PAW, Γ point, dipole correction) then relaxed it for up to 12 steps, towards 0.12 eV/Å. Atoms tagged 0 stayed where the potentials put them, and those tagged 2 moved as one body. The undoped stacks' and crystalline oxides' values were calculated beforehand in the DFT code, with the same PAW files. A threshold shift is the vacuum step of a blank, which is the same stack with a layer of HfO₂, less this stack's. In trials with P alone, no chain of bonds joined the silica to the hafnia in 3 of 16 cells. The shift of such a cell is that of two separate faces with the oxide between them, and not of a bonded gate stack.", "check_against_measurements": "This method missed its check: for six elements, differences between mean shifts were 0.32 V off, where 0.25 was allowed and predicting no change gives 0.44. That supports a large change's direction, and not its size. The other quantities are unchecked. No measured shift was compared for P. No measured shift was compared for U.", "limits": "There is no silicon channel, gate metal or fixed charge, and the layer was put at the interface by hand. The potentials have no explicit long-range electrostatics. PET-MAD's energies favour large dipoles more than r²SCAN's do, so it probably exaggerates differences between layers. The slab's free faces can set its gap. The melt's height is fixed by an assumed volume for each oxide, which the added thickness mostly repeats.", "note": "This is one small glass. Its step scatters from glass to glass by 0.6 to 1.2 V, depending on the layer, so only the mean of many is a prediction. A state's shares are as the DFT code divides it among the atoms, and another division would give other shares.", "zero_of_the_shifts": "The blank only adds HfO₂ to HfO₂, which should shift nothing, yet its vacuum step lies 0.26 ± 0.05 V from that of the stack with no layer, for an unknown cause. So the zero of these shifts is unsure by about that much, and those from the blank were mostly more negative than the measured ones.", "threshold_shift_of_all_cells_V": {"mean": -0.467, "standard_error": 0.073, "cells": 119, "mean_from_the_stack_with_no_layer": -0.19}, "r2SCAN": {"vacuum_step_hafnia_less_silica_eV": -1.348, "slab_gap_eV": 2.004, "highest_filled_state_shares": {"Si": 0.0, "O": 0.92, "Hf": 0.04, "U": 0.03, "P": 0.0}, "lowest_empty_state_shares": {"Si": 0.0, "O": 0.08, "Hf": 0.0, "U": 0.92, "P": 0.0}, "threshold_shift_V": -0.278, "largest_force_left_eV_per_angstrom": 0.114, "dopants": {"P": {"effective_coordination_number": 3.97, "oxygen_bond_angstrom": 1.533, "share_of_its_oxygens_on_Si": 0.31, "share_of_its_oxygens_on_Hf": 0.44}, "U": {"effective_coordination_number": 3.98, "oxygen_bond_angstrom": 1.97, "share_of_its_oxygens_on_Si": 0.37, "share_of_its_oxygens_on_Hf": 0.37}}, "Si_O_Si_bridges": 42, "oxygens_on_one_Si": 12, "O_O_bonds": 0}, "structure_from_the_learned_potentials": {"cell_angstrom": [10.5, 10.5, 31.0], "elements": "Si Si O O Si O O Si O Si Si Si O O O O Si Si O O O O Si O O O O O Si O Si O O O O O Si O Si O Si O O O O O O O O O Si O Si Si Si Si O Si O O O O O Si Si O O O O O O Si O O O O O O Hf O O O O O Hf O O Hf O Hf O O Hf O O O Hf Hf O Hf Hf O O Hf O O O O Hf Hf O Hf Hf Hf O O O O Hf O O O O O O O Hf O Hf Hf O O Hf O O O O Hf Hf Hf O Hf O O O O U U O O O P O O U O O O O O O O P O P O O U O P O O O O", "tags": "100111101110010111010010101001011010100111000111111010001110000100111010112212212112222221111121121222211212222121211112221111112122212121211122111111111111111111111111111111", "positions_angstrom": [[6.658, 3.5, 12.565], [10.06, 7.42, 6.576], [2.42, 7.739, 7.714], [3.834, 7.669, 9.852], [8.832, 1.576, 11.863], [0.736, 3.508, 9.746], [6.138, 6.14, 9.771], [6.4, 3.985, 7.122], [6.051, 0.222, 11.298], [2.434, 1.429, 12.146], [5.598, 2.026, 14.813], [7.18, 6.887, 6.269], [9.618, 8.591, 7.627], [1.39, 0.466, 12.921], [2.889, 2.609, 8.638], [0.729, 9.632, 10.338], [0.731, 3.564, 11.362], [7.175, 4.885, 9.86], [6.654, 5.325, 6.179], [0.335, 5.075, 11.794], [2.307, 5.9, 5.918], [6.117, 7.909, 5.539], [4.628, 6.319, 10.387], [0.992, 3.598, 7.112], [4.073, 4.769, 10.175], [8.722, 7.001, 5.71], [1.229, 8.051, 17.814], [6.251, 1.048, 8.686], [8.091, 9.01, 7.992], [6.555, 3.799, 10.967], [3.432, 8.661, 8.564], [10.119, 2.498, 11.816], [10.066, 1.256, 14.816], [0.709, 1.144, 8.559], [7.791, 2.375, 12.804], [4.889, 4.062, 7.691], [9.568, 6.075, 11.648], [2.571, 5.163, 8.393], [4.986, 8.916, 6.164], [4.211, 7.596, 17.027], [1.596, 0.183, 9.527], [4.299, 6.99, 14.5], [0.806, 8.001, 5.671], [0.138, 6.085, 7.336], [6.625, 2.439, 6.541], [2.314, 4.62, 18.749], [8.182, 1.421, 10.391], [7.002, 4.92, 13.284], [2.404, 1.068, 10.589], [8.541, 5.399, 10.586], [5.105, 7.482, 13.229], [2.778, 10.134, 8.557], [3.536, 6.65, 15.89], [1.266, 2.675, 8.447], [3.678, 4.028, 8.758], [6.469, 0.862, 7.061], [4.765, 6.526, 11.986], [5.205, 0.085, 12.7], [5.44, 3.042, 13.515], [7.447, 4.266, 8.321], [7.717, 10.283, 7.005], [4.834, 8.659, 7.77], [3.55, 8.438, 5.477], [6.999, 0.394, 9.979], [1.484, 5.181, 7.167], [7.299, 7.582, 7.755], [2.063, 3.031, 12.158], [7.7, 9.5, 9.496], [9.197, 0.039, 12.339], [5.354, 0.035, 6.136], [3.537, 5.083, 16.163], [2.321, 7.546, 6.099], [5.04, 0.758, 21.419], [7.943, 2.639, 19.918], [3.682, 4.394, 25.472], [6.127, 7.888, 25.52], [7.716, 0.81, 21.775], [6.447, 6.136, 23.708], [7.564, 0.888, 23.987], [0.174, 9.391, 20.309], [3.726, 6.133, 23.511], [1.654, 8.15, 12.748], [2.444, 7.851, 21.839], [8.98, 9.636, 23.51], [7.564, 4.387, 23.993], [8.934, 7.888, 25.468], [3.681, 0.889, 25.463], [2.315, 7.885, 23.989], [6.122, 0.884, 25.512], [0.505, 4.555, 19.386], [5.09, 7.955, 21.684], [10.341, 4.398, 21.48], [9.054, 9.741, 21.385], [0.306, 6.49, 20.253], [8.928, 0.89, 25.464], [6.795, 8.991, 17.542], [1.572, 7.998, 19.798], [10.228, 6.136, 25.096], [10.177, 4.9, 17.652], [2.315, 4.387, 23.994], [4.98, 9.634, 25.091], [6.446, 2.638, 23.705], [1.2, 9.637, 23.709], [6.677, 4.359, 19.525], [2.926, 2.07, 19.567], [6.126, 4.383, 25.523], [4.93, 3.936, 18.242], [8.974, 2.641, 23.511], [4.978, 6.134, 25.099], [2.312, 0.888, 23.992], [3.725, 2.644, 23.513], [9.051, 6.004, 21.373], [7.567, 7.886, 23.993], [3.78, 2.537, 21.314], [1.196, 6.135, 23.702], [0.219, 2.585, 19.792], [7.791, 5.968, 15.435], [8.271, 7.892, 21.764], [9.277, 2.699, 21.392], [8.932, 4.394, 25.469], [3.728, 9.634, 23.507], [1.195, 2.636, 23.702], [2.495, 0.935, 21.896], [8.437, 5.449, 19.52], [5.586, 5.789, 20.378], [3.039, 4.406, 21.75], [1.284, 0.818, 20.193], [10.278, 0.931, 21.653], [10.227, 9.635, 25.098], [3.959, 6.298, 21.421], [0.877, 7.884, 25.519], [0.871, 0.888, 25.521], [4.977, 2.636, 25.098], [6.467, 6.275, 18.003], [0.875, 4.384, 25.519], [7.774, 4.434, 21.859], [3.684, 7.887, 25.461], [3.981, 9.557, 21.403], [10.226, 2.637, 25.096], [8.662, 6.044, 17.385], [5.57, 2.938, 20.516], [6.545, 1.138, 20.082], [6.451, 9.635, 23.699], [8.974, 6.138, 23.511], [6.604, 1.63, 17.986], [4.862, 9.019, 12.858], [0.157, 0.876, 16.445], [3.345, 3.338, 17.443], [5.25, 9.488, 19.536], [4.394, 2.159, 15.847], [7.004, 2.402, 15.627], [7.514, 2.503, 17.102], [9.034, 9.961, 17.113], [7.451, 3.996, 17.521], [5.422, 7.705, 18.752], [3.443, 7.094, 19.586], [0.796, 9.296, 15.631], [3.907, 1.038, 12.634], [8.038, 10.038, 19.485], [1.747, 2.612, 16.69], [8.751, 7.849, 18.497], [2.649, 9.747, 19.899], [0.837, 7.924, 16.339], [9.838, 7.613, 11.352], [8.191, 9.224, 18.112], [8.979, 2.122, 17.161], [0.891, 0.472, 18.095], [0.283, 9.242, 12.412], [9.008, 6.241, 13.239], [7.649, 6.125, 13.959], [6.75, 7.335, 13.576], [5.902, 0.577, 14.088], [1.962, 7.107, 15.641], [10.006, 7.203, 16.192]]}, "structure_after_r2SCAN": {"cell_angstrom": [10.5, 10.5, 31.0], "elements": "Si Si O O Si O O Si O Si Si Si O O O O Si Si O O O O Si O O O O O Si O Si O O O O O Si O Si O Si O O O O O O O O O Si O Si Si Si Si O Si O O O O O Si Si O O O O O O Si O O O O O O Hf O O O O O Hf O O Hf O Hf O O Hf O O O Hf Hf O Hf Hf O O Hf O O O O Hf Hf O Hf Hf Hf O O O O Hf O O O O O O O Hf O Hf Hf O O Hf O O O O Hf Hf Hf O Hf O O O O U U O O O P O O U O O O O O O O P O P O O U O P O O O O", "tags": "100111101110010111010010101001011010100111000111111010001110000100111010112212212112222221111121121222211212222121211112221111112122212121211122111111111111111111111111111111", "positions_angstrom": [[6.668, 3.437, 12.449], [10.06, 7.42, 6.576], [2.42, 7.739, 7.714], [3.834, 7.656, 9.836], [8.875, 1.509, 11.831], [0.748, 3.51, 9.751], [6.139, 6.131, 9.743], [6.4, 3.985, 7.122], [6.076, 0.251, 11.26], [2.448, 1.421, 12.132], [5.563, 1.995, 14.664], [7.18, 6.887, 6.269], [9.618, 8.591, 7.627], [1.405, 0.453, 12.908], [2.889, 2.609, 8.638], [0.737, 9.66, 10.373], [0.747, 3.526, 11.368], [7.184, 4.884, 9.835], [6.654, 5.325, 6.179], [0.317, 5.018, 11.826], [2.307, 5.9, 5.918], [6.117, 7.909, 5.539], [4.625, 6.298, 10.344], [0.992, 3.598, 7.112], [4.075, 4.747, 10.17], [8.722, 7.001, 5.71], [1.078, 8.145, 17.509], [6.251, 1.048, 8.686], [8.091, 9.01, 7.992], [6.57, 3.739, 10.86], [3.432, 8.661, 8.564], [10.174, 2.413, 11.792], [9.909, 1.316, 14.627], [0.709, 1.144, 8.559], [7.814, 2.34, 12.725], [4.889, 4.062, 7.691], [9.592, 6.052, 11.625], [2.571, 5.163, 8.393], [4.986, 8.916, 6.164], [4.026, 7.517, 16.863], [1.6, 0.193, 9.526], [4.215, 7.019, 14.375], [0.806, 8.001, 5.671], [0.138, 6.085, 7.336], [6.625, 2.439, 6.541], [2.252, 4.639, 18.469], [8.254, 1.372, 10.343], [6.994, 4.886, 13.116], [2.406, 1.085, 10.575], [8.547, 5.411, 10.561], [5.076, 7.466, 13.135], [2.778, 10.134, 8.557], [3.376, 6.609, 15.684], [1.266, 2.675, 8.447], [3.678, 4.028, 8.758], [6.469, 0.862, 7.061], [4.753, 6.471, 11.936], [5.218, 0.054, 12.631], [5.42, 2.987, 13.354], [7.447, 4.266, 8.321], [7.717, 10.283, 7.005], [4.834, 8.659, 7.77], [3.55, 8.438, 5.477], [7.03, 0.392, 9.954], [1.484, 5.181, 7.167], [7.299, 7.582, 7.755], [2.085, 3.019, 12.166], [7.692, 9.476, 9.493], [9.203, -0.024, 12.328], [5.354, 0.035, 6.136], [3.388, 5.03, 15.896], [2.321, 7.546, 6.099], [4.919, 0.789, 21.145], [7.827, 2.684, 19.684], [3.576, 4.44, 25.21], [6.021, 7.934, 25.258], [7.603, 0.852, 21.526], [6.341, 6.182, 23.446], [7.458, 0.935, 23.726], [0.028, 9.425, 20.038], [3.62, 6.179, 23.249], [1.767, 8.193, 12.64], [2.318, 7.896, 21.56], [8.874, 9.682, 23.249], [7.458, 4.434, 23.732], [8.828, 7.935, 25.206], [3.575, 0.935, 25.201], [2.209, 7.932, 23.727], [6.016, 0.93, 25.25], [0.46, 4.581, 19.17], [4.959, 7.983, 21.37], [10.246, 4.441, 21.241], [8.926, 9.782, 21.133], [0.207, 6.525, 19.986], [8.822, 0.937, 25.202], [6.644, 8.979, 17.304], [1.422, 8.058, 19.502], [10.122, 6.182, 24.835], [10.09, 4.923, 17.466], [2.209, 4.434, 23.732], [4.874, 9.68, 24.829], [6.34, 2.685, 23.443], [1.094, 9.683, 23.448], [6.548, 4.403, 19.302], [2.805, 2.106, 19.308], [6.02, 4.43, 25.261], [4.833, 3.924, 17.978], [8.868, 2.688, 23.249], [4.872, 6.181, 24.837], [2.206, 0.934, 23.73], [3.619, 2.69, 23.251], [8.955, 6.052, 21.122], [7.461, 7.932, 23.731], [3.662, 2.574, 21.06], [1.09, 6.182, 23.44], [0.105, 2.622, 19.546], [7.675, 5.862, 15.31], [8.169, 7.935, 21.509], [9.175, 2.746, 21.144], [8.826, 4.44, 25.207], [3.622, 9.68, 23.245], [1.089, 2.683, 23.44], [2.377, 0.973, 21.625], [8.293, 5.512, 19.296], [5.407, 5.83, 20.11], [2.878, 4.44, 21.478], [1.152, 0.859, 19.942], [10.159, 0.965, 21.397], [10.121, 9.682, 24.836], [3.777, 6.33, 21.17], [0.771, 7.93, 25.257], [0.765, 0.934, 25.259], [4.871, 2.683, 24.836], [6.332, 6.267, 17.775], [0.769, 4.43, 25.257], [7.668, 4.488, 21.596], [3.578, 7.933, 25.2], [3.846, 9.596, 21.128], [10.12, 2.683, 24.834], [8.568, 6.048, 17.205], [5.448, 2.988, 20.287], [6.442, 1.197, 19.854], [6.345, 9.681, 23.438], [8.868, 6.185, 23.249], [6.507, 1.633, 17.764], [4.87, 8.992, 12.727], [0.038, 0.889, 16.216], [3.246, 3.317, 17.187], [5.041, 9.478, 19.252], [4.33, 2.112, 15.665], [6.956, 2.446, 15.447], [7.438, 2.522, 16.923], [8.89, 9.981, 16.878], [7.377, 4.003, 17.345], [5.266, 7.678, 18.543], [3.286, 7.125, 19.318], [0.601, 9.246, 15.252], [3.91, 0.985, 12.6], [7.874, 10.058, 19.239], [1.633, 2.586, 16.422], [8.625, 7.882, 18.272], [2.5, 9.791, 19.628], [0.68, 7.916, 16.049], [9.956, 7.568, 11.333], [8.037, 9.239, 17.87], [8.899, 2.118, 16.987], [0.767, 0.462, 17.842], [0.324, 9.213, 12.423], [8.97, 6.256, 13.182], [7.595, 6.078, 13.841], [6.706, 7.301, 13.497], [5.919, 0.527, 14.019], [1.81, 7.064, 15.404], [9.856, 7.187, 15.947]]}, "run_times": ["melt and quench of 2 cells with the learned potential PET-MAD, 64 runs (174 atoms): 2,369 to 5,615 s each on 4 vCPUs (AMD EPYC, Intel Xeon).", "r²SCAN relaxation, 128 runs (174 atoms): 483 to 8,116 s each on 16 vCPUs (AMD EPYC, Intel Xeon).", "HSE06 single point, 4 runs (174 atoms): 619 to 844 s each on 16 vCPUs (AMD EPYC)."]}